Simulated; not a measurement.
{"formula": "Cu3AuS2", "space_group": "R-3m", "property": "refractive index and optical absorption", "method": {"name": "r²SCAN by independent particles, moved to HSE06's gap, without excitons, local fields, phonons or spin–orbit coupling", "program": "dft", "known_error": "In our tests on 54 crystals with direct gaps over 1.2 eV, it missed the refractive index measured below the gap by 3% on average, while Abbe numbers were about a quarter too high, and absorption near the edge was often only half the measured."}, "notes": ["The onsets share the error of HSE06's gap. In our tests on 80 compounds of Cu or Ag, HSE06 missed the measured gap by 0.35 eV on average, and was usually too narrow.", "The remaining notes are on the crystal's structure and ground state.", "r²SCAN puts Cu's and Ag's filled d levels too high, so such a compound's gap is typically 0.6 to 1.1 eV too narrow, and can close.", "With spin–orbit coupling a gap in r²SCAN is usually too narrow, so it needn't be nearer the real one than the gap without."], "caution": "Some of these results are doubtful; see the notes after them.", "values": {"refractive_index_at_long_wavelengths": 2.53, "electronic_permittivity": 6.38, "refractive_index_at_589_nm": 2.75, "refractive_index_at_589_nm_by_polarisation": {"across c": 2.7, "along c": 2.83}, "birefringence_at_long_wavelengths": 0.113, "birefringence_at_589_nm": 0.131, "abbe_number": null, "onset_of_direct_absorption_at_1_per_μm_eV": 2.67, "onset_above_band_gap_eV": 0.0, "onset_of_direct_absorption_at_10_per_μm_eV": 2.97, "direct_absorption_at_589_nm_per_μm": 0, "efficiency_of_an_ideal_solar_cell_0.5_μm_thick_by_direct_absorption_percent": 9.2}, "structure": {"cell": {"a": 6.947, "c": 8.984}, "sites": [["Cu", "9d", 0.5, 0, 0.5], ["Au", "3b", 0, 0, 0.5], ["S", "6c", 0, 0, 0.244]], "relaxed_in": "r²SCAN", "starting_structure": "a calculated one from the Alexandria database"}, "ground_state": {"method": "r²SCAN", "program": "dft", "energy_above_hull_meV_per_atom": 99, "magnetic_order": "none"}, "notes_on_the_results": {"notes": ["Every transition is moved up by 0.89 eV, which makes the least direct gap 2.67 eV, as in HSE06. That is also its band gap.", "The transition across r²SCAN's least direct gap, at Γ, is allowed: its Kane energy 2|p|²/m is 3.18 eV, as a mean over polarisations (2.6 across c and 4.3 along c). Several states lie at each end, and the Kane energy is summed over those at one end. Another strong transition lies only 0.12 eV higher, and isn't counted.", "The polarisations' onsets lie close together: their spread, from where one reaches 1 per μm to where all do, is 0.01 eV.", "Up to 10 eV, the mean ε₂, smoothed by 0.1 eV, has a peak of 9.0 at 4.8 eV.", "The mean index rises by 0.2536 from 656 to 486 nm, for an Abbe number of 6.9, which doesn't count, since the crystal absorbs at or near those wavelengths.", "Sunlight (AM1.5G) offers 4.3 mA/cm² above the band gap of 2.67 eV, of which a film 500 nm thick on a mirror, with no reflection at its front, absorbs 4.2. With only the radiative loss of a perfect absorber with that gap, a film's efficiency would be 9.2%.", "Spin–orbit coupling, which is left out, narrows the least direct gap by 0.25 eV, and may move the onsets by as much.", "The remaining notes are on the crystal's structure and ground state.", "Another structure of this formula, one built by analogy in space group R32, lies 33 meV per atom below the crystal."]}, "run_times": {"this_property": ["HSE06 single point with band energies (6 atoms, 108 k-points, bands at 3 k-points): 19 s on 16 vCPUs (AMD EPYC).", "r²SCAN single point with independent-particle optics (6 atoms, 128 k-points, 69 bands, k·p interpolation between the k-points): 18 s on 4 vCPUs (AMD EPYC).", "r²SCAN single point with independent-particle optics (6 atoms, 128 k-points, 1 k-point for the optics, 11 empty bands): 6 s on 4 vCPUs (AMD EPYC).", "Together these used 6.7 vCPU-minutes."]}}